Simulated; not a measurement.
{"formula": "EuLuSe2", "space_group": "R-3m", "property": "band gap", "method": {"name": "HSE06, without phonons or spin–orbit coupling", "program": "dft", "known_error": "In our tests HSE06 left no gap in two magnets that are measured to have one of about 1 eV or more."}, "notes": ["The calculation keeps the crystal's symmetry, so it could miss a gap that needs orbitals or charges to order, or atoms to pair.", "The remaining notes are on the crystal's structure and ground state.", "r²SCAN puts Eu's filled 4f levels too high, which narrows the gap of a compound of divalent Eu or closes it, and its volume can be 5% too small.", "r²SCAN can choose the wrong magnetic order in a metal."], "caution": "The crystal's structure or ground state is in some doubt; see the notes after the results.", "values": {"band_gap_eV": 0.0}, "structure": {"cell": {"a": 4.094, "c": 20.522}, "sites": [["Eu", "3a", 0, 0, 0], ["Lu", "3b", 0, 0, 0.5], ["Se", "6c", 0, 0, 0.2426]], "relaxed_in": "r²SCAN", "starting_structure": "a guess, made by putting other elements into another crystal's structure, and relaxing or resizing it with learned potentials"}, "ground_state": {"method": "r²SCAN", "program": "dft", "energy_above_hull_meV_per_atom": 0, "band_gap_eV": 0.0, "magnetic_order": "antiferromagnetic", "kind_of_order_is_decided_in_this_method": false}, "notes_on_the_results": {"notes": ["The remaining notes are on the crystal's structure and ground state.", "The magnetic order is undecided, since the lowest states are too close to rank with confidence."]}, "run_times": {"this_property": ["HSE06 single point with band energies, 2 runs (8 atoms, 100 k-points, bands at 11 k-points, spin-polarised): 88 to 91 s each on 16 vCPUs (Intel Xeon).", "PBEsol+U single point, 2 runs (8 atoms, 16 k-points, spin-polarised): 7 to 8 s each on 4 vCPUs (Intel Xeon).", "PBEsol+U search for the lowest filling of the orbitals (8 atoms, 16 k-points, spin-polarised, light settings): 37 s on 4 vCPUs (Intel Xeon).", "Together these used 51 vCPU-minutes."]}}